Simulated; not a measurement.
{"formula": "YFe2In", "space_group": "Pmma", "property": "orbital make-up of the electronic states", "method": {"name": "r²SCAN, with Löwdin's projections of the states", "program": "our DFT code", "known_error": "In our tests on 61 crystals, our DFT code and VASP agreed within 0.05 eV on a centre and 1 point on a share nine times in ten, but another choice of orbitals often changes a share by 10 to 60% of itself, and typically moves a centre by 0.1 eV, or by 0.3 for an early metal's d and 0.7 for a metal's p."}, "notes": ["Our DFT code projects the states on free atoms' orbitals, made orthogonal by Löwdin's method, and our own script averages over energy, so counts and shares are approximate.", "A shell's centre is the mean energy of the middle 80% of its filled states, over all its element's atoms, and its marks are the means around their 10% and 90% points. Its count includes its share of the bonds, so a formally empty shell has one too.", "Energies are from the Fermi level, and states are counted down to −12 eV, or −17 for Y 4d, In 5s and In 5p. A shell may have gaps between its marks, so its centre is a mean and needn't be a level. Weight in a distant band can pull a mark far out, and the centre too.", "Densities of states are of both spins, and are converged to about 5%, except beside narrow peaks and in dips. Those at the Fermi level are averaged over about 0.1 eV, so beside a steep edge they take in its tail.", "The rest of the states lies in shells that aren't named, such as most elements' outer s, or in no orbital, as between the atoms. Most metals' empty p shells aren't projected on, so their neighbours' counts and shares take in part of that weight.", "The d shell of Y is wide enough to take in part of the neighbours' states, so its weight in the filled states and at the Fermi level can be too high.", "These states are calculated without spin–orbit coupling, which would split In 5p.", "The remaining notes are on the crystal's structure and ground state.", "r²SCAN puts the magnetic metals Cr, Fe and Co too low in energy beside many of their compounds, so one that has been made can seem unstable, most of all where that element is among its competing phases.", "r²SCAN can give a metal moments that are too large, or that the real one lacks, and can choose the wrong order."], "caution": "The crystal's structure or ground state is in some doubt; see the notes after the results.", "values": {"filled_shells": {"Y 4d": {"electrons_per_atom": 2.2, "centre_eV": -2.15, "lower_mark_eV": -5.4, "upper_mark_eV": -0.4}, "Fe 3d": {"electrons_per_atom": 6.7, "centre_eV": -2.35, "lower_mark_eV": -4.0, "upper_mark_eV": -0.7}, "In 5s": {"electrons_per_atom": 1.2, "centre_eV": -6.05, "lower_mark_eV": -7.7, "upper_mark_eV": -2.6}, "In 5p": {"electrons_per_atom": 2.5, "centre_eV": -2.48, "lower_mark_eV": -5.5, "upper_mark_eV": -0.6}}, "states_at_the_fermi_level_per_eV_per_atom": 0.61, "mean_states_per_eV_per_atom_in_ranges_from_the_fermi_level": {"−1.5 to 0 eV": 1.0, "−0.3 to 0 eV": 0.78, "0 to 0.3 eV": 0.51, "0 to 1.5 eV": 0.67}, "shares_at_the_fermi_level_percent": {"Fe 3d": 48, "Y 4d": 26, "In 5p": 14, "In 5s": 1, "the rest": 11}, "states_at_the_fermi_level_per_eV_per_atom_of_its_element": {"Y 4d": 0.63, "Fe 3d": 0.6, "In 5s": 0.035, "In 5p": 0.34}}, "structure": {"cell": {"a": 5.081, "b": 4.051, "c": 7.317}, "sites": [["Y", "2e", 0.25, 0, 0.2988], ["Fe", "2b", 0, 0.5, 0], ["Fe", "2e", 0.25, 0, 0.9157], ["In", "2f", 0.25, 0.5, 0.6563]], "relaxed_in": "r²SCAN", "starting_structure": "a calculated one from the Open Quantum Materials Database"}, "ground_state": {"method": "r²SCAN", "program": "our DFT code", "energy_above_hull_meV_per_atom": 82, "magnetic_order": "ferromagnetic", "kind_of_order_is_decided_in_this_method": false}, "notes_on_the_results": {"notes": ["Within 1.5 eV of the Fermi level the density of states, per eV and atom and averaged over about 0.1 eV, is highest (1.48) at −1.00 eV. Within 1.5 eV of the Fermi level it is lowest (0.48) at +0.20 eV.", "The remaining notes are on the crystal's structure and ground state.", "The magnetic order is undecided, since the lowest states are too close to rank with confidence."]}, "run_times": {"this_property": ["Our DFT code, r²SCAN single point with density of states (8 atoms, 315 k-points, 1,872-point k-mesh for the density of states, spin-polarised): 51 s on 16 vCPUs (AMD EPYC)."]}}